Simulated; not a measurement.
{"formula": "RbNaSeO3", "space_group": "P-3m1", "property": "band gap", "method": {"name": "HSE06, without phonons or spin–orbit coupling, but for the values that name the coupling", "program": "dft", "known_error": "In our tests on crystals other than halides to which it gave 4 to 6 eV, HSE06 missed 14 measured band gaps by 0.4 eV on average, nearly always too narrow, and 28 edges of absorption by as much, either way."}, "notes": ["HSE06's band edges were sought on its k-mesh, at points where the ground state's bands lie at or near their edges, and where its own levels pointed to a narrower gap. So a place that symmetry doesn't fix is usually taken from those bands, and is only rough.", "Coordinates of k are in the reciprocal axes of the conventional cell."], "structure": {"cell": {"a": 5.862, "c": 6.739}, "sites": [["Rb", "2d", "1/3", "2/3", 0.1475], ["Na", "1a", 0, 0, 0], ["Na", "1b", 0, 0, 0.5], ["Se", "2d", "1/3", "2/3", 0.652], ["O", "6i", 0.1812, 0.8188, 0.7577]], "relaxed_in": "r²SCAN", "starting_structure": "a calculated one, made by putting other elements into a structure from the Materials Project or the Crystallography Open Database and relaxing it with the learned potential PET-OMat"}, "values": {"band_gap_eV": 5.58, "gap_type": "indirect", "valence_top_at": "near k = (0.17, 0.17, 0.5)", "conduction_bottom_at": "K", "least_direct_gap_eV": 5.83, "least_direct_gap_at": "K", "band_gap_with_spin_orbit_eV": 5.58}, "ground_state": {"method": "r²SCAN", "program": "dft", "energy_above_hull_meV_per_atom": 2, "band_gap_eV": 4.63, "magnetic_order": "none"}, "notes_on_the_results": {"notes": ["Spin–orbit coupling doesn't change the gap in r²SCAN on this structure, and so is taken not to change HSE06's."]}, "run_times": {"this_property": ["HSE06 single point with band energies (12 atoms, 36 k-points, bands at 6 k-points): 15 s on 16 vCPUs (AMD EPYC).", "r²SCAN+SOC single point with band energies (12 atoms, 4×4×4 k-mesh, with a search for the band edges over many further k-points): 7 s on 16 vCPUs (AMD EPYC).", "Together these used 5.9 vCPU-minutes.", "Of these, the runs added for a study of the band edges with spin–orbit coupling (methods run: r²SCAN+SOC) used 1.9 vCPU-minutes.", "A calculation may also rest on runs that weren't added for it."]}}